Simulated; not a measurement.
{"series": "Cu in place of Si at the interfaces of NiSi2 (fluorite)", "what_changes": "the other material or the faces that meet", "about": "These values are gathered from the members' own records, and the series may have further members that aren't given here. A pair of members is compared in the methods that have both. The methods disagree on it if two put it in opposite orders, each by more than any stated margin, and it's otherwise too close to tell if one is within that margin. Signs are counted likewise. A percentage is null where the mean size is within the margin. Agreement between methods doesn't show that they're right.", "quantities": [{"quantity": "segregation energy, in eV: the guest's lowest form at the interface less its lowest in the bulk, so negative where it's bound", "methods_and_checks": ["r²SCAN relaxations, from a learned potential's search, with the other methods as single points on those structures, scaled to their own lattices. They're at 0 K, with one guest in a small periodic cell. A guest is kept to its named sort of site, in the bulk too, though it may prefer another. In our tests on 6 cases at interfaces, twice the area moved the lowest segregation energy by 0.04 eV on average (8% of the mean size, and at most 0.11 eV), and the change in the work of separation by 0.07 eV on average (8% of the mean size, and at most 0.18 eV). Harder searches on other potentials found a form over 0.05 eV lower, in the bulk or at the interface, in none of 20 random cases, and on the faces in 4 of 20. None of those tests had a compound wire or SiO2. Too few measurements could be compared to pass or fail our segregation energies at interfaces. Against the only one, a loosely measured enthalpy at Al's interface with Al₂O₃, r²SCAN bound the guest too weakly, by 57% of the measured size."], "members": [{"member": "coincidence interface of Si-terminated NiSi2(111) with N-terminated TiN(111)", "note": "The clean interface already has Si on a site of the crystal's Ni (1.7 Å from the plane) and Ni on a site of the crystal's Si (4.1 Å from the plane). Sites here are named by their atoms in the clean cell. So a guest or vacancy in such an atom's place is really on the other sublattice, and its binding includes that antisite's removal, while the other element in its place restores the crystal's order.", "r²SCAN": 0.7, "PBEsol": 0.57, "RPBE": 0.41}, {"member": "coincidence interface of Si-terminated NiSi2(111) with Ti-terminated TiN(111)", "r²SCAN": 0.49, "PBEsol": 0.38, "RPBE": 0.27}], "agreement": {"margin": 0.05, "all methods": {"on_each_member's_sign": {"agree": 2, "disagree": 0}, "on_each_pair's_order": {"agree": 1, "disagree": 0}}, "PBEsol against r²SCAN": {"on_each_member's_sign": {"agree": 2, "disagree": 0}, "on_each_pair's_order": {"agree": 1, "disagree": 0}, "mean_difference": -0.12, "mean_absolute_difference_as_percent_of_the_mean_size": 20.2, "mean_absolute_difference_in_changes_between_members_as_percent_of_their_mean_size": 9.5}, "RPBE against r²SCAN": {"on_each_member's_sign": {"agree": 2, "disagree": 0}, "on_each_pair's_order": {"agree": 1, "disagree": 0}, "mean_difference": -0.255, "mean_absolute_difference_as_percent_of_the_mean_size": 42.9, "mean_absolute_difference_in_changes_between_members_as_percent_of_their_mean_size": 33.3}}}, {"quantity": "change in the ideal work of separation, in eV for each guest, when the interface is parted into two free faces, with the guest on the face of the wire", "methods_and_checks": ["r²SCAN relaxations, from a learned potential's search, with the other methods as single points on those structures, scaled to their own lattices. They're at 0 K, with one guest in a small periodic cell. A guest is kept to its named sort of site, in the bulk too, though it may prefer another. In our tests on 6 cases at interfaces, twice the area moved the lowest segregation energy by 0.04 eV on average (8% of the mean size, and at most 0.11 eV), and the change in the work of separation by 0.07 eV on average (8% of the mean size, and at most 0.18 eV). Harder searches on other potentials found a form over 0.05 eV lower, in the bulk or at the interface, in none of 20 random cases, and on the faces in 4 of 20. None of those tests had a compound wire or SiO2. This sort missed its lab check, of the sign of a guest's effect on adhesion. With the guest in the lowest form that counted on either face, r²SCAN (in some cases r²SCAN+rVV10) had the right sign in 12 of 13 cases where it lowers a measured adhesion, and in 6 of 11 where it raises one (3 of 11 before we found values on oxides' faces unsound, and stopped counting them). With the guest kept on the wire's face those were 9 of 13 and 9 of 11. Most of the measurements are loose, and a bare face can be far more reactive than a real one."], "members": [{"member": "coincidence interface of Si-terminated NiSi2(111) with N-terminated TiN(111)", "note": "The clean NiSi2 parts more easily within itself, so this isn't where the joint would break, and its own atoms may also gain by staying on the other face. So its faces are metastable, and the value of a guest that disturbs them is unsure by up to about 1.0 eV. The clean interface already has Si on a site of the crystal's Ni (1.7 Å from the plane) and Ni on a site of the crystal's Si (4.1 Å from the plane). Sites here are named by their atoms in the clean cell. So a guest or vacancy in such an atom's place is really on the other sublattice, and its binding includes that antisite's removal, while the other element in its place restores the crystal's order.", "r²SCAN": -0.53, "PBEsol": -0.56, "RPBE": -0.53}, {"member": "coincidence interface of Si-terminated NiSi2(111) with Ti-terminated TiN(111)", "note": "In r²SCAN, PBEsol and RPBE, on the faces, the cell without the guest is magnetic, and the guest can change its moments. The clean NiSi2 parts more easily within itself, so this isn't where the joint would break, and its own atoms may also gain by staying on the other face.", "r²SCAN": 0.11, "PBEsol": 0.02, "RPBE": 0.05}], "agreement": {"margin": 0.05, "all methods": {"on_each_member's_sign": {"agree": 1, "disagree": 0, "too_close_to_tell": 1}, "on_each_pair's_order": {"agree": 1, "disagree": 0}}, "PBEsol against r²SCAN": {"on_each_member's_sign": {"agree": 1, "disagree": 0, "too_close_to_tell": 1}, "on_each_pair's_order": {"agree": 1, "disagree": 0}, "mean_difference": -0.06, "mean_absolute_difference_as_percent_of_the_mean_size": 18.8, "mean_absolute_difference_in_changes_between_members_as_percent_of_their_mean_size": 9.4}, "RPBE against r²SCAN": {"on_each_member's_sign": {"agree": 1, "disagree": 0, "too_close_to_tell": 1}, "on_each_pair's_order": {"agree": 1, "disagree": 0}, "mean_difference": -0.03, "mean_absolute_difference_as_percent_of_the_mean_size": 9.4, "mean_absolute_difference_in_changes_between_members_as_percent_of_their_mean_size": 9.4}}}]}